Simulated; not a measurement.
{"formula": "La3Pt8Zn", "space_group": "R3m", "property": "electric field gradients and quadrupole couplings", "method": {"name": "r²SCAN", "program": "dft", "known_error": "These runs use's own PAW data, which differ from the ground state's."}, "notes": ["The gradients are for atoms at rest. Vzz is the tensor's principal value of largest size. A coupling is the size of eQVzz/h, for the isotope's tabulated quadrupole moment Q (Stone, IAEA, INDC(NDS)-0833, 2021). A site's number counts its element's sites in the structure's order.", "Spin–orbit coupling is left out, which can move the gradients at and beside Pt. In our tests it moved some heavy elements' by next to nothing, and Bi's in Bi₂Se₃ by over half.", "At La1, La2, La3 and Zn, a coarser mesh of k-points may change the gradient by up to a quarter, or by 0.04 × 10²¹ V/m² where it is small."], "values": {"sites": {"La1": {"Vzz_1e21_V_per_m2": 5.85, "asymmetry": 0.0, "isotope": "139La", "quadrupole_coupling_size_MHz": 29.2, "highest_NQR_line_MHz": 6.25}, "La2": {"Vzz_1e21_V_per_m2": 1.97, "asymmetry": 0.0, "isotope": "139La", "quadrupole_coupling_size_MHz": 9.79, "highest_NQR_line_MHz": 2.1}, "La3": {"Vzz_1e21_V_per_m2": 3.27, "asymmetry": 0.0, "isotope": "139La", "quadrupole_coupling_size_MHz": 16.3, "highest_NQR_line_MHz": 3.49}, "Pt1": {"Vzz_1e21_V_per_m2": -24.8, "asymmetry": 0.0, "Vzz_axis": "along c"}, "Pt2": {"Vzz_1e21_V_per_m2": -29.6, "asymmetry": 0.0, "Vzz_axis": "along c"}, "Pt3": {"Vzz_1e21_V_per_m2": -26.6, "asymmetry": 0.42, "Vzz_axis": "at 34° to its shortest bond (to Pt)"}, "Pt4": {"Vzz_1e21_V_per_m2": -30.6, "asymmetry": 0.07, "Vzz_axis": "at 36° to its shortest bond (to Pt)"}, "Zn": {"Vzz_1e21_V_per_m2": -4.17, "asymmetry": 0.0, "isotope": "67Zn", "quadrupole_coupling_size_MHz": 12.3, "highest_NQR_line_MHz": 3.69}}}, "structure": {"cell": {"a": 5.486, "c": 26.78}, "sites": [["La", "3a", 0, 0, 0], ["La", "3a", 0, 0, 0.1301], ["La", "3a", 0, 0, 0.5205], ["Pt", "3a", 0, 0, 0.3185], ["Pt", "3a", 0, 0, 0.8195], ["Pt", "9b", 0.1663, 0.8337, 0.4026], ["Pt", "9b", 0.1681, 0.8319, 0.9028], ["Zn", "3a", 0, 0, 0.6526]], "relaxed_in": "r²SCAN", "starting_structure": "a calculated one from the Alexandria database"}, "ground_state": {"method": "r²SCAN", "program": "dft", "energy_above_hull_meV_per_atom": 35, "magnetic_order": "none"}, "notes_on_the_results": {"notes": ["By Löwdin's projections in the DFT code, Pt2's d orbitals hold 8.98 electrons, and dxy + dx²−y² − (dxz + dyz)/2 − dz² is +0.10, with z along the axis of Vzz; Pt3's d orbitals hold 9.01 electrons, and dxy + dx²−y² − (dxz + dyz)/2 − dz² is +0.11, with z along the axis of Vzz; Pt4's d orbitals hold 8.96 electrons, and dxy + dx²−y² − (dxz + dyz)/2 − dz² is +0.11, with z along the axis of Vzz. These counts move charge from anions to cations, so they compare only between sites with like neighbours, and to about 0.03 electron. A positive imbalance makes Vzz more positive, but uneven p orbitals, which aren't counted, often outweigh it.", "The gradient at Pt1, Pt2, Pt3 and Pt4 is what is left of large parts that cancel.", "We haven't compared a gradient at Pt1, Pt2, Pt3 and Pt4 with measurement, so the known error doesn't cover it."]}, "run_times": {"this_property": ["r²SCAN single point with electric field gradients (12 atoms, 864 k-points): 81 s on 4 vCPUs (Intel Xeon).", "r²SCAN single point with electric field gradients on a coarser k-mesh as a check (12 atoms, 500 k-points): 76 s on 4 vCPUs (Intel Xeon).", "r²SCAN single point (12 atoms, 500 k-points): 77 s on 4 vCPUs (AMD EPYC).", "Together these used 16 vCPU-minutes."]}}